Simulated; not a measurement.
{"formula": "AgGaSn3", "space_group": "C2/m", "property": "Mössbauer parameters", "of": {"nucleus": "119Sn"}, "method": {"name": "r²SCAN", "program": "dft", "known_error": "In our tests its isomer shifts missed 27 measured ones by 0.12 mm/s on average, and its splittings were typically a quarter off, and too large for tin(II)."}, "notes": ["The parameters are for atoms at rest. Velocities are for the γ ray of 23.87 keV. The splitting has the sign of eQVzz, for the excited level's tabulated quadrupole moment Q of −132 mb (Stone, IAEA, INDC(NDS)-0833, 2021). A site's number counts its element's sites in the structure's order.", "The isomer shift is against CaSnO₃ or SnO₂, from the density at the nucleus by a straight line that is fitted to the measured shifts of 27 sites. How well it ranks similar crystals hasn't been tested.", "Spin–orbit coupling is left out, which can move the gradients at and beside Sn. In our tests it moved some heavy elements' by next to nothing, and Bi's in Bi₂Se₃ by over half.", "Where the asymmetry is near 1, the signs and Vzz's axis say little.", "The remaining notes are on the crystal's structure and ground state.", "r²SCAN puts grey tin, the reference for Sn, about 0.1 eV per atom too far below white tin, the metal (against the real difference in Mehl et al., arXiv:2010.07168). So a metal's formation energy can be about 0.1 eV too high for each Sn atom, as our fit to measured intermetallics also finds, with a wide scatter. That changes its energy above the hull only where elemental Sn is a competing phase."], "structure": {"cell": {"a": 9.748, "b": 9.54, "c": 6.632, "beta": 123.88}, "sites": [["Ag", "4i", 0.2213, 0, 0.3341], ["Ga", "4i", 0.4636, 0, 0.2592], ["Sn", "4i", 0.1201, 0, 0.8279], ["Sn", "8j", 0.1723, 0.2992, 0.2284]], "relaxed_in": "r²SCAN", "starting_structure": "a calculated one from the Alexandria database"}, "values": {"sites": {"Sn1": {"isomer_shift_mm_per_s": 2.59, "quadrupole_splitting_mm_per_s": 1.01, "Vzz_1e21_V_per_m2": -11.8, "asymmetry": 0.46, "Vzz_axis": "towards a neighbouring Ag"}, "Sn2": {"isomer_shift_mm_per_s": 2.58, "quadrupole_splitting_mm_per_s": 0.85, "Vzz_1e21_V_per_m2": -9.12, "asymmetry": 0.87, "Vzz_axis": "at 61° to its shortest bond (to Ga)"}}, "mean_isomer_shift_mm_per_s": 2.58}, "ground_state": {"method": "r²SCAN", "program": "dft", "energy_above_hull_meV_per_atom": 179, "magnetic_order": "none"}, "notes_on_the_results": {"notes": ["By Löwdin's projections, Sn1's valence shell holds 1.62 s and 2.49 p electrons, of which the p orbital along the axis of Vzz holds 0.93 electrons, and the two across it 0.78 each on average; Sn2's valence shell holds 1.57 s and 2.45 p electrons, of which the p orbital along the axis of Vzz holds 0.86 electrons, and the two across it 0.80 each on average. These counts move charge from anions to cations, so they compare only between sites with like neighbours, and to about 0.03 electron. In our tests an imbalance of under 0.2 electron followed the gradient poorly. In a few test crystals an s electron was worth about +3.6 mm/s of shift, and a p electron −0.4."]}, "run_times": {"this_property": ["r²SCAN single point with electric field gradients, 2 runs (10 atoms): 37 s (768 k-points) and 46 s (1,573 k-points) on 16 vCPUs (Intel Xeon).", "r²SCAN single point (10 atoms, 360 k-points): 17 s on 16 vCPUs (AMD EPYC).", "Together these used 27 vCPU-minutes."]}}